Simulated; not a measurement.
{"formula": "Pm3DyO6", "space_group": "R-3", "property": "refractive index and optical absorption", "method": {"name": "r²SCAN by independent particles, moved to HSE06's gap, without excitons, local fields, phonons or spin–orbit coupling", "program": "our DFT code", "known_error": "We have no test with 4f electrons held in the core, and in our tests on 54 other crystals with direct gaps over 1.2 eV, it missed the refractive index measured below the gap by 3% on average."}, "notes": ["The 4f electrons of Pm and Dy are held in the core, so every transition from or to them is missing, and the real crystal can absorb light below these onsets.", "The remaining notes are on the crystal's structure and ground state.", "Pm and Dy are calculated as trivalent, with their 4f electrons held in the core, so those moments and levels are left out. Their PAW files are pslibrary's, regenerated with an added f projector that was set by agreement with VASP.", "The gap in r²SCAN is usually too narrow, but the 4f levels that are left out, above all Pr's and Tb's, can really lie inside a wide gap, and make the real one narrower still."], "structure": {"cell": {"a": 9.891, "c": 11.547}, "sites": [["Pm", "18f", 0.0387, 0.2659, 0.2091], ["Dy", "3a", 0, 0, 0], ["Dy", "3b", 0, 0, 0.5], ["O", "18f", 0.0278, 0.1858, 0.8742], ["O", "18f", 0.0274, 0.2148, 0.4047]], "relaxed_in": "r²SCAN", "starting_structure": "a calculated one from the Alexandria database"}, "values": {"refractive_index_at_long_wavelengths": 1.93, "electronic_permittivity": 3.72, "refractive_index_at_589_nm": 1.96, "birefringence_at_long_wavelengths": 0.001, "birefringence_at_589_nm": 0.001, "abbe_number": 41, "onset_of_direct_absorption_at_1_per_μm_eV": 5.58, "onset_above_band_gap_eV": 0.11, "onset_of_direct_absorption_at_10_per_μm_eV": 6.38, "direct_absorption_at_589_nm_per_μm": 0, "efficiency_of_an_ideal_solar_cell_0.5_μm_thick_by_direct_absorption_percent": 0.0}, "ground_state": {"method": "r²SCAN", "program": "our DFT code", "energy_above_hull_meV_per_atom": 2, "magnetic_order_without_4f_moments": "none"}, "notes_on_the_results": {"notes": ["Every transition is moved up by 0.98 eV, which makes the least direct gap 5.47 eV, as in HSE06. That is also its band gap.", "The transition across r²SCAN's least direct gap, at Γ, is allowed: its Kane energy 2|p|²/m is 1.50 eV, as a mean over polarisations (2.3 across c and 0.00 along c). That is summed over the 2 transitions within about 0.03 eV of the lowest.", "Some polarisation reaches 1 per μm at 5.52 eV, and at 5.92 eV all of them do, a spread of 0.40 eV. By axis, it is first reached at 5.52 eV across c and 5.92 eV along c.", "Up to 12 eV, the mean ε₂, smoothed by 0.1 eV, has a peak of 5.4 at 9.0 eV.", "The onsets share the error of HSE06's gap. In our tests on crystals other than halides to which it gave 4 to 6 eV, HSE06 missed 14 measured band gaps by 0.4 eV on average, nearly always too narrow, and 28 edges of absorption by as much, either way."]}, "run_times": {"this_property": ["Our DFT code, HSE06 single point with band energies (20 atoms, 3×3×3 k-mesh, bands at 4 k-points): 2.8 min on 16 vCPUs (Intel Xeon).", "Our DFT code, r²SCAN single point with independent-particle optics, 2 runs (20 atoms, 54 k-points): 12 s (1 k-point for the optics, 78 empty bands) and 5.0 min (107 empty bands, k·p interpolation between the k-points) on 4 vCPUs (AMD EPYC).", "Together these used 66 vCPU-minutes."]}}